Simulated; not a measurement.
{"formula": "Cs3RbCd2Cl8", "space_group": "P-3m1", "property": "orbital make-up of the electronic states", "method": {"name": "r²SCAN+rVV10, with Löwdin's projections of the states", "program": "our DFT code", "known_error": "In our tests on 61 crystals, our DFT code and VASP agreed within 0.05 eV on a centre and 1 point on a share nine times in ten, but another choice of orbitals often changes a share by 10 to 60% of itself, and typically moves a centre by 0.1 eV, or by 0.3 for an early metal's d and 0.7 for a metal's p."}, "notes": ["Our DFT code projects the states on free atoms' orbitals, made orthogonal by Löwdin's method, and our own script averages over energy, so counts and shares are approximate.", "A shell's centre is the mean energy of the middle 80% of its filled states, over all its element's atoms, and its marks are the means around their 10% and 90% points. Its count includes its share of the bonds, so a formally empty shell has one too.", "In our tests against measurement (in arXiv:1505.05245 and arXiv:2007.11150), r²SCAN put the d states of Zn and Cd 1.6 to 3.2 eV too high.", "Energies are from the valence-band top, and states are counted down to −17 eV. A shell may have gaps between its marks, so its centre is a mean and needn't be a level. Weight in a distant band can pull a mark far out, and the centre too.", "The shares of the highest filled and the lowest empty state are means over any states that are degenerate with them. Those within 0.3 eV can differ, since a flatter band nearby can outweigh that state.", "The empty d shell of Cs isn't projected on, so the other atoms' shares take in part of that weight.", "These states are calculated without spin–orbit coupling, which would split Cs 5p and Rb 4p.", "The remaining notes are on the crystal's structure and ground state.", "The gap of a halide in r²SCAN+rVV10 is typically 25 to 35% too narrow, by our tests."], "caution": "Some of these results are doubtful; see the notes after them.", "structure": {"cell": {"a": 7.673, "c": 9.931}, "sites": [["Cs", "1a", 0, 0, 0], ["Cs", "2d", "1/3", "2/3", 0.3937], ["Rb", "1b", 0, 0, 0.5], ["Cd", "2d", "1/3", "2/3", 0.8242], ["Cl", "2d", "1/3", "2/3", 0.0654], ["Cl", "6i", 0.1694, 0.8306, 0.7056]], "relaxed_in": "r²SCAN+rVV10", "starting_structure": "a calculated one from the Alexandria database"}, "values": {"filled_shells": {"Cs 5p": {"electrons_per_atom": 6.0, "centre_eV": -6.2, "lower_mark_eV": -6.4, "upper_mark_eV": -6.0}, "Rb 4p": {"electrons_per_atom": 6.0, "centre_eV": -8.33, "lower_mark_eV": -8.4, "upper_mark_eV": -8.0}, "Cd 4d": {"electrons_per_atom": 10.0, "centre_eV": -6.2, "lower_mark_eV": -6.4, "upper_mark_eV": -5.5}, "Cl 3p": {"electrons_per_atom": 5.7, "centre_eV": -0.79, "lower_mark_eV": -2.2, "upper_mark_eV": -0.2}}, "shares_within_0.3_eV_of_the_valence_band_top_percent": {"Cl 3p": 95, "Cd 4d": 3, "the rest": 1}, "shares_within_0.3_eV_of_the_conduction_band_bottom_percent": {"Cl 3p": 10, "the rest": 90}, "shares_of_the_highest_filled_state_percent": {"Cl 3p": 96, "Cd 4d": 4, "the rest": 1}, "shares_of_the_lowest_empty_state_percent": {"Cl 3p": 8, "the rest": 92}}, "ground_state": {"method": "r²SCAN+rVV10", "program": "our DFT code", "energy_above_hull_meV_per_atom": 97, "magnetic_order": "none"}, "notes_on_the_results": {"notes": ["The highest energy at which Cs 5p holds most of the states is −5.92 eV, and the next band begins 2.80 eV above that. The highest energy at which Rb 4p holds most of the states is −8.27 eV, and the next band begins 1.70 eV above that.", "The rest of the states lies in shells that aren't named, such as most elements' outer s, or in no orbital, as between the atoms. At the conduction-band bottom it is so large that the named shells are a poor description. Most metals' empty p shells aren't projected on, so their neighbours' counts and shares take in part of that weight."]}, "run_times": {"this_property": ["Our DFT code, r²SCAN+rVV10 single point with density of states (14 atoms, 48 k-points, 486-point k-mesh for the density of states): 28 s on 16 vCPUs (Intel Xeon)."]}}